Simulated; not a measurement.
{"formula": "Fe2O(PO4)", "space_group": "C2/c", "property": "Bader charges", "method": {"name": "r²SCAN+U (U = 2.5 eV on Fe), with Bader's analysis of the density", "program": "our DFT code", "known_error": "In our tests on over 100 crystals, our DFT code's and VASP's mean charges of an element differed by 0.01 e in the median, and by about 0.3 e at most, in perchlorates, where our DFT code's match a calculation with all the electrons."}, "notes": ["Sites are numbered by element in the order of the structure's list, and are given only where an element's atoms differ by 0.05 e or more.", "A Bader charge is not an oxidation state: in a salt it's usually smaller, and in an alloy it also counts how the atoms share the space.", "Our own script averages the atoms' charges, and gives any maximum of the density on a bond between two like atoms of a non-metal or metalloid to those atoms.", "The remaining notes are on the crystal's structure and ground state.", "In our tests on oxides, the gap in r²SCAN with a U missed measured ones by 0.5 eV on average, and was about as often too wide as too narrow.", "r²SCAN+U can choose the wrong magnetic order, or give one to a crystal that really has none."], "values": {"mean_charges_e": {"Fe": 1.77, "P": 3.91, "O": -1.49}, "charges_of_unlike_sites_e": {"Fe1": 1.9, "Fe2": 1.63, "O1": -1.3, "O2": -1.54, "O3": -1.54}, "mean_basin_volumes_Å3": {"Fe": 8.4, "P": 2.7, "O": 14.1}}, "structure": {"cell": {"a": 7.598, "b": 7.594, "c": 7.279, "beta": 121.05}, "sites": [["Fe", "4a", 0, 0, 0], ["Fe", "4c", 0.25, 0.25, 0], ["P", "4e", 0, 0.3753, 0.25], ["O", "4e", 0, 0.8872, 0.25], ["O", "8f", 0.0379, 0.2571, 0.1031], ["O", "8f", 0.1878, 0.4951, 0.3738]], "relaxed_in": "r²SCAN+U (U = 2.5 eV on Fe)", "starting_structure": "a measured one from the Crystallography Open Database"}, "ground_state": {"method": "r²SCAN+U", "program": "our DFT code", "energy_above_hull_meV_per_atom": 2, "magnetic_order": "antiferromagnetic"}, "run_times": {"this_property": ["Our DFT code, r²SCAN+U single point with Bader charges (16 atoms, 200 k-points, spin-polarised): 66 s on 16 vCPUs (AMD EPYC)."]}}